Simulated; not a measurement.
{"formula": "CuSCN", "space_group": "R3m", "property": "Seebeck coefficient against doping and temperature", "of": {"carriers": "electrons"}, "method": {"name": "Boltzmann equation at a constant relaxation time, on r²SCAN's bands with spin–orbit coupling", "program": "The DFT code and BoltzTraP2 26.3.1"}, "notes": ["BoltzTraP2 interpolated the bands from 292 k-points that symmetry leaves distinct, and misses further points near the edges by about 1 meV.", "Each mass is that of one parabolic band with as many electrons and the same conductivity or Seebeck coefficient.", "The values without an axis are for grains of all orientations side by side.", "While one sign of carrier conducts, the coefficient depends on how the relaxation time changes with energy, and not on its length. The second set of values has scattering in proportion to the density of states, which in doped crystals missed measurements by more, nearly always falling short, and sometimes had the wrong sign.", "Doping only moves the Fermi level in the static crystal's bands, which is crude at 10²¹ per cm³. Phonon drag and polarons are left out, and whether the crystal can be so doped or so heated isn't calculated.", "The remaining notes are on the crystal's structure and ground state.", "r²SCAN puts Cu's and Ag's filled d levels too high, so such a compound's gap is typically 0.6 to 1.1 eV too narrow, and can close."], "caution": "Some of these results are doubtful; see the notes after them.", "structure": {"cell": {"a": 3.788, "c": 16.377}, "sites": [["Cu", "3a", 0, 0, 0], ["C", "3a", 0, 0, 0.1862], ["N", "3a", 0, 0, 0.115], ["S", "3a", 0, 0, 0.2876]], "relaxed_in": "r²SCAN", "starting_structure": "a calculated one from the Materials Project"}, "values": {"net_doping_per_cm3": [1e+18, 1e+19, 1e+20, 1e+21], "seebeck_coefficient_microvolt_per_K": {"300 K": [-717, -519, -322, -136], "600 K": [-793, -594, -396, -202], "900 K": [-831, -633, -434, -237]}, "seebeck_coefficient_with_scattering_by_density_of_states_microvolt_per_K": {"300 K": [-675, -477, -284, -112], "600 K": [-764, -566, -368, -179], "900 K": [-812, -613, -415, -222]}, "seebeck_coefficient_by_axis_microvolt_per_K": {"a": {"300 K": [-715, -517, -320, -133], "600 K": [-790, -591, -393, -199], "900 K": [-830, -631, -433, -236]}, "c": {"300 K": [-719, -521, -324, -140], "600 K": [-797, -599, -401, -206], "900 K": [-833, -634, -436, -238]}}, "conductivity_over_relaxation_time_1e18_per_ohm_m_s": {"300 K": [0.017, 0.17, 1.7, 17], "600 K": [0.016, 0.16, 1.6, 16], "900 K": [0.016, 0.16, 1.6, 16]}, "conductivity_over_relaxation_time_by_axis_1e18_per_ohm_m_s": {"a": {"300 K": [0.014, 0.14, 1.4, 14], "600 K": [0.014, 0.14, 1.4, 14], "900 K": [0.013, 0.13, 1.3, 13]}, "c": {"300 K": [0.021, 0.21, 2.1, 22], "600 K": [0.022, 0.22, 2.2, 22], "900 K": [0.021, 0.21, 2.1, 21]}}, "fermi_level_above_the_conduction_band_bottom_eV": {"300 K": [-0.15, -0.09, -0.03, 0.05], "600 K": [-0.35, -0.23, -0.11, 0.02], "900 K": [-0.57, -0.39, -0.21, -0.02]}, "conductivity_mass_in_electron_masses": {"300 K": [1.7, 1.7, 1.7, 1.7], "600 K": [1.7, 1.7, 1.7, 1.7], "900 K": [1.8, 1.8, 1.8, 1.8]}, "seebeck_mass_in_electron_masses": {"300 K": [5.6, 5.6, 5.6, 5.3], "600 K": [5.1, 5.1, 5.1, 4.9], "900 K": [4.5, 4.5, 4.5, 4.4]}, "highest_power_factor_over_relaxation_time_1e10_W_per_m_K2_s": {"300 K": 31, "600 K": 67, "900 K": 89}, "doping_at_that_power_factor_per_cm3": {"300 K": 9e+20, "600 K": 1e+21, "900 K": 1e+21}, "seebeck_coefficient_at_that_power_factor_microvolt_per_K": {"300 K": -145, "600 K": -202, "900 K": -237}, "gap_of_these_bands_eV": 2.35}, "ground_state": {"method": "r²SCAN", "program": "dft", "energy_above_hull_meV_per_atom": 286, "magnetic_order": "none"}, "notes_on_the_results": {"notes": ["The bands have a gap of 2.35 eV, against a gap of 2.39 eV without spin–orbit coupling.", "Within 0.3 eV of their bottom, the conduction bands have minima at a point near k = (0.45, 0, 0.85) (6 valleys, with one spin), at the zone-boundary point k = (0.5, 0, 0.5) (3 valleys, with one spin, 0.01 eV higher) and at Γ (one valley, 0.29 eV higher). Here k is in the reciprocal axes of the conventional cell. Valleys with a barrier of under 15 meV between them count as one. Where the coupling parts the spins, a valley that is named for a point may lie beside it.", "The highest power factor is sought among the dopings of 10¹⁷ to 10²¹ per cm³ that give the coefficient the carriers' own sign, and leave the Fermi level within 0.5 eV of the gap. At 600 and 900 K it is still rising at one of those limits."], "on_the_method": {"known_error": "In our only tests with gaps over 1 eV in r²SCAN, on three oxides and TiCoSb, whose gaps reach 2.2 eV, it fell short of all 14 measured coefficients, typically by a third."}}, "run_times": {"this_property": ["r²SCAN+SOC single point with band energies, 2 runs (4 atoms, 196 k-points): 10 s (bands at 27 k-points) and 16 s (bands at 72 k-points) on 4 vCPUs (AMD EPYC).", "r²SCAN+SOC single point with band energies (4 atoms, 196 k-points, bands at 233 k-points): 12 s on 16 vCPUs (AMD EPYC).", "BoltzTraP2, band interpolation and Boltzmann transport (4 atoms, 8 bands, 292 irreducible k-points): 10 s on 4 vCPUs (Intel Xeon).", "BoltzTraP2, band interpolation and search for valleys (4 atoms, 8 bands, 292 irreducible k-points): 6 s on 4 vCPUs (Intel Xeon).", "Together these used 6.0 vCPU-minutes."]}}